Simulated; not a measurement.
{"formula": "RbTlCaBr4", "space_group": "I4mm", "property": "spin–orbit splittings at the band edges", "method": {"name": "r²SCAN with spin–orbit coupling", "program": "dft", "known_error": "In our tests on 11 semiconductors with no atom heavier than tellurium, r²SCAN's split-off energies were typically 5% under the measured ones (in Carrier and Wei, arXiv:cond-mat/0403409), while its gaps are usually too narrow, and its spin splittings have had only one test against measurement (Sakano et al., arXiv:1205.3005)."}, "notes": ["The bands, and so the gap, were made self-consistent with spin–orbit coupling, with no atom moved.", "The ground state's gap with the coupling is from another run, whose band edges were sought in another way.", "Coordinates of k are in the reciprocal axes of the conventional cell.", "The remaining notes are on the crystal's structure and ground state.", "Without spin–orbit coupling, the gap in r²SCAN+rVV10 of a halide of Tl or Pb is typically about 10% too narrow.", "With spin–orbit coupling a gap in r²SCAN+rVV10 is usually too narrow, so it needn't be nearer the real one than the gap without."], "values": {"r²SCAN_gap_without_the_coupling_eV": 4.45, "r²SCAN_gap_with_the_coupling_eV": 3.94, "valence_top_at": "near k = (0.5, 0.48, 0)", "conduction_bottom_at": "near k = (0.48, 0, 0.01)", "valence_spin_splitting_meV": 2, "valence_spin_splitting_coefficient_α_eV_Å": "under 0.05", "conduction_spin_splitting_meV": 62, "conduction_spin_splitting_coefficient_α_eV_Å": 0.33}, "structure": {"cell": {"a": 5.556, "c": 16.797}, "sites": [["Rb", "2a", 0, 0, 0], ["Tl", "2a", 0, 0, 0.2792], ["Ca", "2a", 0, 0, 0.6376], ["Br", "2a", 0, 0, 0.4655], ["Br", "2a", 0, 0, 0.8055], ["Br", "4b", 0, 0.5, 0.1371]], "relaxed_in": "r²SCAN+rVV10", "starting_structure": "a calculated one from the Alexandria database"}, "ground_state": {"method": "r²SCAN+rVV10", "program": "dft", "energy_above_hull_meV_per_atom": 69, "magnetic_order": "none"}, "notes_on_the_results": {"notes": ["Without the coupling, the conduction edge at the zone-boundary point k = (0.5, 0, 0.5) has three levels within 1.09 eV. With it, the second pair of levels there lies 1.07 eV higher than the first, and the third 1.67 eV higher. The closest fit to one threefold level has a split-off energy of 1.11 eV. That doesn't count as a value, since levels so far apart may be unrelated, and fit by chance.", "Without the coupling, the valence edge isn't a threefold level that lies clear of the other bands, so it gets no split-off energy.", "Spins at the valence edge: the band's two branches lie 1.6 meV apart. The edge lies 0.024 Å⁻¹ from the zone-boundary point k = (0.5, 0.5, 0), where time reversal makes them meet, and under 1 meV higher than the band there. Near that point they have no splitting that is linear in k, or one with a coefficient under 0.05 eV Å. The fit gives about 0.039, which is too small to be resolved here.", "Spins at the conduction edge: the band's two branches lie 62 meV apart. The edge lies 0.185 Å⁻¹ from the zone-boundary point k = (0.5, 0, 0.5), where time reversal makes them meet, and 25 meV lower than the band there. Near that point they part by 2αk, with a linear coefficient α of 0.33 eV Å roughly along [3 0 1], 0.12 along [0 1 0], and next to nothing at right angles to both. The edge's offset is partly in a direction with less splitting, and parts the levels only as 0.134 Å⁻¹ would at the largest α. The spins mix Rashba's pattern with Dresselhaus's. Their component along any one axis makes up at most 89% of their squared length, with each direction of k weighted by its splitting squared. The points that are equivalent to it, or nearly, have other axes, and over them all the share is 45%. Rashba's pattern makes up 21% of the spins' squared length, with the same weights."]}, "run_times": {"this_property": ["r²SCAN single point, 2 runs (7 atoms): 7 s (32 k-points) and 10 s (147 k-points) on 4 vCPUs (Intel Xeon).", "r²SCAN single point with band energies, 2 runs (7 atoms, 32 k-points): 12 s (bands at 28 k-points) and 15 s (bands at 51 k-points) on 4 vCPUs (Intel Xeon).", "r²SCAN+SOC single point with band energies (7 atoms, 32 k-points, with a search for the band edges over many further k-points): 22 s on 16 vCPUs (Intel Xeon).", "Together these used 8.8 vCPU-minutes."]}}